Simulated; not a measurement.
{"formula": "BaAg2PdF6", "space_group": "C2/m", "property": "point defect", "of": {"defect": "O on F's site", "site": ["F", "8j", 0.0815, 0.2552, 0.3659]}, "method": {"name": "HSE06 supercell at one k-point, with the atoms held where r²SCAN left them after a search in PBEsol, and corrected for its size", "program": "VASP 6.6.1, with our DFT code for the band gap and the permittivities, and pydefect 0.10.1 for the correction"}, "notes": ["Charges from +1 to −1 were calculated, in a supercell of 60 atoms whose images lie 9.9 Å apart. There, at one mean-value k-point, away from Γ, VASP relaxed eleven defect structures with PBEsol, and then, with r²SCAN, the best at each charge that the defect held. A relaxation stops, often at its first step in the second functional, once it is predicted to gain under 4 meV more in the first or 8 meV in the second, and that gain is counted. One that runs out of steps may have up to 50 meV left. The size correction (after Kumagai and Oba) uses a static permittivity of 6.7 to 9.4 by axis. Of two sites it is on the one that is lowest at a charge of −1, by 1.56 eV in PBEsol. Its other charges were started only there, and on another site its levels may differ.", "Each charge's spin was chosen at a k-point that splits degenerate levels, and in PBEsol unless another came close there, so a higher one may be the true one. Only the nearest neighbours are listed, so longer bonds may be left out.", "The remaining notes are on the crystal's structure and ground state.", "r²SCAN puts Cu's and Ag's filled d levels too high, so such a compound's gap is typically 1 to 2 eV too narrow, and can close."], "caution": "Some of these results are doubtful; see the notes after them.", "structure": {"cell": {"a": 9.145, "b": 5.772, "c": 6.689, "beta": 114.13}, "sites": [["Ag", "4i", 0.213, 0, 0.6998], ["Ba", "2a", 0, 0, 0], ["Pd", "2d", 0, 0.5, 0.5], ["F", "4e", 0.25, 0.25, 0], ["F", "8j", 0.0815, 0.2552, 0.3659]], "relaxed_in": "r²SCAN", "starting_structure": "a calculated one from the Alexandria database"}, "values": {"host_band_gap_eV": 3.29, "stable_charges": [1, 0, -1], "transition_levels": [{"charges": "+1/0", "above_valence_band_eV": 0.35, "below_conduction_band_eV": 2.94}, {"charges": "0/-1", "above_valence_band_eV": 1.55, "below_conduction_band_eV": 1.74}]}, "ground_state": {"method": "r²SCAN", "program": "our DFT code", "energy_above_hull_meV_per_atom": 66, "magnetic_order": "none"}, "notes_on_the_results": {"notes": ["VASP then ran HSE06 on three of the defect's structures and on the perfect cell, with the atoms held. Those are the states that were stable in r²SCAN or might become so, and the hybrid hasn't tested any other charge. The valence-band top is the perfect cell's highest level, moved by r²SCAN's step from its k-point to the true top, and the gap of 3.3 eV is HSE06's by our DFT code.", "As the Fermi level rises through the gap, the defect's charge goes from +1 to 0, then −1. (+1/0) lies 0.35 eV above the valence-band top and 2.94 eV below the conduction-band bottom. (0/−1) lies 1.55 eV above the valence-band top and 1.74 eV below the conduction-band bottom.", "Counting from the valence-band top, the study from r²SCAN's energies, in the same gap, has (+1/0) at 0.88 eV; (0/−1) at 1.78 eV.", "At a charge of −1, it has 1 Pd at 1.94 Å, 3 Ag at 2.20 to 2.56 Å and 1 Ba at 2.74 Å, where F had 1 Pd at 1.98 Å, 2 Ag at 2.53 Å and 1 Ba at 2.69 Å. At a charge of 0, with one unpaired electron and 74% of the atoms' spin on one O and one Ag, it has 1 Pd at 1.89 Å, 2 Ag at 2.12 to 2.32 Å and 1 Ba at 2.86 Å, where F had 1 Pd at 1.98 Å, 2 Ag at 2.53 Å and 1 Ba at 2.69 Å. At a charge of +1, with two unpaired electrons and 70% of the atoms' spin on one O and two Ag, it has 1 Pd at 1.89 Å and 2 Ag at 2.13 to 2.21 Å, where F had 1 Pd at 1.98 Å, 2 Ag at 2.53 Å and 1 Ba at 2.69 Å (of which 1 Ba is now 2.95 Å away), and lies 0.3 Å off the site.", "Not every starting structure settled in the search for a distortion that traps a hole at a charge of −1, so a lower state at a charge of 0 may have been missed.", "In the study in r²SCAN, the last hole at a charge of +1 is bound hardly more deeply, if at all, than one that traps itself in the perfect crystal, which gains at least 0.83 eV with its self-interaction avoided. So it may belong or pass to the host, and that charge may not be stable. In such a compound of Pd, HSE06's gap may be too wide as well as too narrow, and the levels' depths err with it."], "on_the_method": {"known_error": "Only two deep acceptors' levels were checked, which were 0.06 and 0.13 eV deeper than measured."}}, "run_times": {"this_property": ["Our DFT code, r²SCAN single point (10 atoms, 60 k-points): 12 s on 4 vCPUs (Intel Xeon).", "Our DFT code, HSE06 single point with band energies (10 atoms, 60 k-points, bands at 3 k-points): 2.1 min on 16 vCPUs (Intel Xeon).", "Our DFT code, r²SCAN single point with band energies (10 atoms, 144 k-points, bands at 4 k-points): 13 s on 4 vCPUs (Intel Xeon).", "Our DFT code, r²SCAN DFPT Γ-point phonons, permittivity and Born charges with their ground state (10 atoms, 96 k-points, further k-points of its own for the field's response): 77 s on 16 vCPUs (Intel Xeon).", "pydefect, finite-size charge corrections, 20 runs: 2 to 4 s each on 4 vCPUs, summing to 45 s.", "Its runs, timed or not, include those on the perfect crystal, and the semilocal search for the defect's structures."]}}